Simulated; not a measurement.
{"series": "Ti(CH3)I3* + H* → TiI3* + CH4*, on the clean faces of conductors", "what_changes": "the face", "about": "These values are gathered from the members' own records, and the series may have further members that aren't given here. A pair of members is compared in the methods that have both. The methods disagree on it if two put it in opposite orders, each by more than any stated margin, and it's otherwise too close to tell if one is within that margin. Signs are counted likewise. A percentage is null where the mean size is within the margin. Agreement between methods doesn't show that they're right.", "quantities": [{"quantity": "the reaction's energy, in eV", "methods_and_checks": ["Plane-wave PAW DFT. rev-vdW-DF2 made the structures and vibrations, from starts that learned potentials proposed, and r²SCAN+rVV10, optB88-vdW and RPBE are single points on those structures. optB88-vdW is close kin to rev-vdW-DF2, so their agreement shows little, and RPBE has no dispersion, so it binds large fragments too weakly. A star marks what is adsorbed. Each fragment is alone in its cell on a clean face, where a film that grows is crowded and rough. Energies are electronic, with no zero-point energy unless they say so. Against 9 binding energies of H, O and small molecules on Ru, Rh and Ir, derived from measurements, the mean absolute error was 0.33 eV (29% of the mean size) in rev-vdW-DF2, 0.49 (43%) in r²SCAN+rVV10, 0.33 (29%) in optB88-vdW and 0.29 (25%) in RPBE. In rev-vdW-DF2, all of them were too strong. RPBE's error is mostly that of NH₃ and two alkanes, which it binds too weakly or not at all. In rev-vdW-DF2, 7 differences between them of over 0.2 eV (0.61 on average) were 25% off, and 100% had the right sign. So rev-vdW-DF2 missed our pass mark (0.2 eV and 25%, with differences under 50% off and 85% right in sign). Trends between faces are barely tested. No measured case had a halogen, a precursor or a large ligand, or was on Mo or a compound. In all 26 whole reactions that were checked against tabulated enthalpies (of metal halides, carbonyls and RuO₄), all four methods put the way from the gaseous precursor to the film too far uphill, by a mean 1.6 to 1.9 eV a molecule (47% to 57% of the mean size). Their spread doesn't show this error, and how it's shared among the steps is unknown."], "members": [{"member": "Al₃Ti(110)", "note": "Ti(CH3)I3* has a moment in r²SCAN+rVV10 that differs from rev-vdW-DF2's by over 2 μB, so that energy may include the slab's own magnetism.", "rev-vdW-DF2": -0.4, "r²SCAN+rVV10": -0.36, "optB88-vdW": -0.41, "RPBE": -0.84}, {"member": "γ-TiAl(110)", "rev-vdW-DF2": 0.06, "r²SCAN+rVV10": 0.15, "optB88-vdW": 0.05, "RPBE": -0.38}]}, {"quantity": "the barrier, as the rise from the reactants to the highest of them, the top and the products, in eV"}]}